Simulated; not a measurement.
{"formula": "CsNpGe2Br8", "space_group": "R-3", "property": "band gap", "method": {"name": "HSE06, without phonons or spin–orbit coupling", "program": "dft", "known_error": "We have no test on such magnets, and in our tests on four magnetic dioxides of actinides HSE06 missed the measured gap by 0.3 eV on average."}, "notes": ["The least direct gap is taken within one spin.", "Spin–orbit coupling, which is left out, splits a partly filled f shell, and may change this gap markedly.", "Coordinates of k are in the reciprocal axes of the conventional cell.", "The remaining notes are on the crystal's structure and ground state.", "A partly filled 5f shell has several states in r²SCAN, and a calculation can end in one that is up to 0.1 eV per atom above the lowest, with another gap and another ranking of the magnetic orders.", "The ground state's moments on neptunium are the spins alone, without the orbital moments that spin–orbit coupling brings. The real moments on neptunium, and their order, may be quite different, or they may vanish.", "r²SCAN puts the filled 5f levels of neptunium too high and the empty ones too low, so the real gap may be much wider than r²SCAN's, as it was by 1.5 to 2 eV in our tests of three dioxides.", "r²SCAN+rVV10 can choose the wrong magnetic order, or give one to a crystal that really has none."], "caution": "The crystal's structure or ground state is in some doubt; see the notes after the results.", "values": {"band_gap_eV": 3.03, "gap_type": "indirect", "least_direct_gap_eV": 3.12, "least_direct_gap_at": "zone-boundary point k = (0, 0.5, 1)", "band_gap_with_spin_orbit_eV": null}, "structure": {"cell": {"a": 7.378, "c": 26.952}, "sites": [["Cs", "3a", 0, 0, 0], ["Np", "3b", 0, 0, 0.5], ["Ge", "6c", 0, 0, 0.226], ["Br", "6c", 0, 0, 0.3155], ["Br", "18f", 0.0153, 0.3859, 0.7745]], "relaxed_in": "r²SCAN+rVV10", "starting_structure": "a calculated one from the Alexandria database"}, "ground_state": {"method": "r²SCAN+rVV10", "program": "dft", "energy_above_hull_meV_per_atom": 75, "band_gap_eV": 1.71, "band_gap_with_spin_orbit_eV": 1.56, "magnetic_order": "ferromagnetic", "kind_of_order_is_decided_in_this_method": false}, "notes_on_the_results": {"notes": ["Both edges belong to the majority spin.", "HSE06 with spin–orbit coupling isn't set up here for magnets. The change that the coupling makes in r²SCAN+rVV10 would leave a gap of 2.88 eV, but what it does to this partly filled shell there needn't hold in HSE06.", "The remaining notes are on the crystal's structure and ground state.", "The magnetic order is undecided, since the lowest states are too close to rank with confidence.", "The gap depends on the order: in r²SCAN+rVV10 and on the same k-points, another state, with opposed spins and no net moment, has a gap that is 0.11 eV wider.", "A distortion to a lower symmetry strains the crystal by up to 2.3% and shifts atoms by up to 0.05 Å, which is averaged out in the structure that is given."]}, "run_times": {"this_property": ["HSE06 single point with band energies, with its SCF unconverged, 2 runs (12 atoms, 18 k-points, bands at 9 k-points, spin-polarised): 35 to 57 s each on 16 vCPUs (AMD EPYC).", "PBEsol+U single point, 2 runs (12 atoms, 8 k-points, spin-polarised): 18 s to 2.6 min each on 4 vCPUs (Intel Xeon).", "PBEsol+U search for the lowest filling of the orbitals (12 atoms, 8 k-points, spin-polarised, light settings): 2.8 min on 4 vCPUs (Intel Xeon).", "HSE06 single point with band energies (12 atoms, 18 k-points, bands at 9 k-points, spin-polarised): 8.8 min on 16 vCPUs (Intel Xeon).", "Together these used 3.1 vCPU-hours."]}}